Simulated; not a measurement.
{"formula": "Sc2Ir5GeB2", "space_group": "P4/mbm", "property": "electric field gradients and quadrupole couplings", "method": {"name": "r²SCAN", "program": "dft", "known_error": "These runs use's own PAW data, which differ from the ground state's."}, "notes": ["The gradients are for atoms at rest. Vzz is the tensor's principal value of largest size. A coupling is the size of eQVzz/h, for the isotope's tabulated quadrupole moment Q (Stone, IAEA, INDC(NDS)-0833, 2021). A site's number counts its element's sites in the structure's order.", "Spin–orbit coupling is left out, which can move the gradients at and beside Ir. In our tests it moved some heavy elements' by next to nothing, and Bi's in Bi₂Se₃ by over half."], "caution": "Some of these results are doubtful; see the notes after them.", "structure": {"cell": {"a": 9.23, "c": 3.145}, "sites": [["Sc", "4g", 0.1753, 0.6753, 0], ["Ir", "2c", 0, 0.5, 0.5], ["Ir", "8j", 0.0711, 0.2156, 0.5], ["Ge", "2a", 0, 0, 0], ["B", "4g", 0.3763, 0.8763, 0]], "relaxed_in": "r²SCAN", "starting_structure": "a calculated one from the Materials Project"}, "values": {"sites": {"Sc": {"Vzz_1e21_V_per_m2": 2.05, "asymmetry": 0.27, "isotope": "45Sc", "quadrupole_coupling_size_MHz": 10.9, "highest_NQR_line_MHz": 2.32}, "Ir1": {"Vzz_1e21_V_per_m2": 17.5, "asymmetry": 0.51, "Vzz_axis": "along c", "isotope": "191Ir", "quadrupole_coupling_size_MHz": 345, "highest_NQR_line_MHz": 180}, "Ir2": {"Vzz_1e21_V_per_m2": 14.6, "asymmetry": 0.33, "Vzz_axis": "along c", "isotope": "191Ir", "quadrupole_coupling_size_MHz": 288, "highest_NQR_line_MHz": 146}, "Ge": {"Vzz_1e21_V_per_m2": 4.81, "asymmetry": 0.0, "isotope": "73Ge", "quadrupole_coupling_size_MHz": 22.8, "highest_NQR_line_MHz": 3.8}, "B": {"Vzz_1e21_V_per_m2": -0.39, "asymmetry": 0.49, "isotope": "11B", "quadrupole_coupling_size_MHz": 0.379, "highest_NQR_line_MHz": 0.197}}}, "ground_state": {"method": "r²SCAN", "program": "dft", "energy_above_hull_meV_per_atom": 0, "magnetic_order": "none"}, "notes_on_the_results": {"notes": ["By Löwdin's projections in the DFT code, Ir1's d orbitals hold 7.89 electrons, and dxy + dx²−y² − (dxz + dyz)/2 − dz² is +0.02, with z along the axis of Vzz; Ir2's d orbitals hold 8.00 electrons, and dxy + dx²−y² − (dxz + dyz)/2 − dz² is 0.00, with z along the axis of Vzz. These counts move charge from anions to cations, so they compare only between sites with like neighbours, and to about 0.03 electron. A positive imbalance makes Vzz more positive, but uneven p orbitals, which aren't counted, often outweigh it.", "The gradient at Ir1 and Ir2 is less sure than the known error says.", "At Sc, Ge and B, a coarser mesh of k-points may change the gradient by up to a quarter, or by 0.04 × 10²¹ V/m² where it is small."]}, "run_times": {"this_property": ["r²SCAN single point with electric field gradients (20 atoms, 700 k-points): 3.8 min on 4 vCPUs (Intel Xeon).", "r²SCAN single point with electric field gradients on a coarser k-mesh as a check (20 atoms, 324 k-points): 3.0 min on 4 vCPUs (Intel Xeon).", "r²SCAN single point (20 atoms, 324 k-points): 23 s on 16 vCPUs (AMD EPYC).", "Together these used 33 vCPU-minutes."]}}